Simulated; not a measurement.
{"step": "AlH2(N(CH3)3)* → AlH(N(CH3)3)* + H*", "face": "Al₃Ti(110)", "about": "Part of a network of reactions for the thermal atomic layer deposition of Al3Ti on itself. The slab was cut from the crystal at rev-vdW-DF2's lattice (a = 3.833, c = 8.610 Å), and is 8.1 Å thick, with its lowest 57% of atoms held and Al outermost. In rev-vdW-DF2 it had the lowest surface energy of 23 endings of 9 low-index faces that aren't polar, each in its smallest cell, at chemical potentials midway between those of the film's equilibria with its two neighbouring solids. In rev-vdW-DF2's tests of this slab with Cl, CO and an adatom, a finer k-mesh than the energies' moved an energy of adsorption by up to 0.03 eV (1.9%), a wider cell (where the site was the same) by 0.007 eV (0.5%), and more held layers by 0.07 eV (4.5%), where the percentages are of those energies' mean size.", "method": "Plane-wave PAW DFT in our DFT code. rev-vdW-DF2 made the structures and vibrations, from starts that learned potentials proposed, and r²SCAN+rVV10, optB88-vdW and RPBE are single points on those structures. optB88-vdW is close kin to rev-vdW-DF2, so their agreement shows little, and RPBE has no dispersion, so it binds large fragments too weakly. A star marks what is adsorbed. Each fragment is alone in its cell on a clean face, where a film that grows is crowded and rough. Energies are electronic, with no zero-point energy unless they say so. The slab is Al66Ti18, with its lowest 48 atoms held, in a cell of 1.40 nm² by 27.5 Å, with a dipole correction. Its k-mesh is 2×2 shifted for structures and 3×3 shifted for energies, which are extrapolated from a Gaussian smearing of 0.2 eV. Each energy had a search for lower electronic states. rev-vdW-DF2's also tested for a magnet, and the other methods have spin only where it found one. Wavenumbers are with the slab held still, so by the reduced mass the stretch of a bond to one of its atoms is too low, by up to about half where that atom is much the lighter. Reactants and products are each at their lowest found, and apart, from runs that aren't among those timed here. Atoms count as bonded within 1.22 times the sum of their covalent radii plus 0.1 Å, and hollows of different stacking aren't told apart.", "search": "The learned potential PET-MAD began 18 scans and 40 guesses with the bonds half made, and refined the lowest, which it also tried at 24 other places. Another learned potential climbed from 32 copies of the lowest tops. DFT tried 4 of the lowest paths, and a lower one may exist. Moves between sites and conformers are taken to be faster than the step. One calculator jumped between all these structures, which is the likely cause of any warning on its trajectory's energy.", "known_errors": ["Against 15 barriers of small molecules on Ru, Rh, Ir and NiAl, derived from measurements (three are those of functionals that match molecular beams, one of them RPBE), the mean absolute error was 0.41 eV (46% of the mean size) in rev-vdW-DF2, 0.50 (55%) in r²SCAN+rVV10, 0.35 (39%) in optB88-vdW and 0.16 (18%) in RPBE. On average rev-vdW-DF2 put the 7 from the gas 0.56 eV (77%) too low, the 5 splittings on the surface 0.29 eV (31%) too low and the 3 recombinations 0.28 eV (22%) too high. In rev-vdW-DF2, 29 differences between them of over 0.2 eV (0.87 on average) were 58% off, and 86% had the right sign. So rev-vdW-DF2 missed our pass mark (0.2 eV and 25%, with differences under 50% off and 85% right in sign). RPBE met it. Trends between faces are barely tested. No measured case had a halogen, a precursor or a large ligand, or was on Mo or a silicide.", "In all 26 whole reactions that were checked against tabulated enthalpies (of metal halides, carbonyls and RuO₄), all four methods put the way from the gaseous precursor to the film too far uphill, by a mean 1.6 to 1.9 eV a molecule (47% to 57% of the mean size). Their spread doesn't show this error, and how it's shared among the steps is unknown.", "A random 162 steps were searched again on PET-MAD alone, about three times as hard and from another seed. In rev-vdW-DF2 its top was over 0.1 eV lower (about 14% of a typical barrier) in 24, and that much higher in 11. Only 10 of the lower ones were converged saddles that lead to the products, and those were at most 0.5 eV lower.", "As a test of the program alone, VASP made r²SCAN+rVV10 single points on the same structures for 1099 steps of smaller fragments without spin. Its barriers differed from our DFT code's by a mean 0.004 eV (0.6% of their mean size), and by at most 0.03."], "outcome": "The top is a saddle that was converged on DFT's forces, with a negative curvature along its mode. DFT relaxations from its two sides gave the structures before and after it. Those could stop at 0.05 eV/Å, so either may be a shelf and no true minimum.", "top_above_the_reactants_eV": {"rev-vdW-DF2": 0.42, "r²SCAN+rVV10": 0.48, "optB88-vdW": 0.46, "RPBE": 0.51, "range": "0.09 eV, 19% of their mean size (0.06 eV without RPBE)"}, "reaction_energy_eV": {"rev-vdW-DF2": 0.18, "r²SCAN+rVV10": 0.2, "optB88-vdW": 0.22, "RPBE": 0.23, "range": "0.05 eV, 24% of their mean size (0.04 eV without RPBE)", "signs": "agree"}, "rates": {"about": "By transition-state theory, at kT/h over the highest in free energy of the top and the two sides, with no tunnelling, diffusion or count of equivalent paths. Where two fragments meet, a constant is per site, and is to be multiplied by both coverages. The adsorbate's atoms vibrate harmonically on a rigid slab, with imaginary modes and those under 50 cm⁻¹ raised to that, which understates the entropy of what is loosely bound.", "°C": [200, 300, 400], "forward": {"rev-vdW-DF2_zero_point_change_to_the_top_eV": -0.06, "rev-vdW-DF2_prefactor_over_the_top_at_300_°C_per_s": "1.2e+13", "log10_rate_constant_per_s": {"rev-vdW-DF2": [9.3, 10.0, 10.5], "r²SCAN+rVV10": [8.5, 9.4, 10.0], "optB88-vdW": [8.8, 9.6, 10.2], "RPBE": [8.3, 9.2, 9.8], "range": [1.0, 0.8, 0.7], "range_without_RPBE": [0.8, 0.6, 0.5]}}, "backward": {"rev-vdW-DF2_zero_point_change_to_the_top_eV": -0.05, "rev-vdW-DF2_prefactor_over_the_top_at_300_°C_per_s": "7.5e+12", "log10_rate_constant_per_s": {"rev-vdW-DF2": [10.8, 11.2, 11.5], "r²SCAN+rVV10": [10.4, 10.9, 11.2], "optB88-vdW": [10.8, 11.2, 11.5], "RPBE": [10.4, 10.9, 11.2], "range": [0.4, 0.3, 0.3], "range_without_RPBE": [0.4, 0.3, 0.3]}}}, "in_rev-vdW-DF2": {"apart": {"AlH2(N(CH3)3)*": "Al to 4 Al and 1 Ti; H to 1 Al (×2)", "AlH(N(CH3)3)*": "Al to 3 Al and 1 Ti; H to 1 Al", "H*": "H to 2 Al and 1 Ti"}, "along_the_path": {"before": {"eV_against_the_top_on_the_structures_mesh": -0.04, "parting_Al1–H16_Å": 1.78, "bonded": "Al to 3 Al and 1 Ti; H to 1 Al; H to 1 Ti"}, "top": {"eV_against_the_top_on_the_structures_mesh": 0.0, "parting_Al1–H16_Å": 2.09, "bonded": "Al to 3 Al and 1 Ti; H to 1 Al; H to 1 Al and 1 Ti"}, "after": {"eV_against_the_top_on_the_structures_mesh": -0.02, "parting_Al1–H16_Å": 2.49, "bonded": "Al to 3 Al and 1 Ti; H to 1 Al; H to 2 Al and 1 Ti"}}, "at_the_top": {"bonds_to_the_slab_Å": {"Al1–Ti(s)": [2.63], "Al1–Al(s)": [2.63, 2.63, 3.11], "H15–Al(s)": [1.93], "H16–Ti(s)": [1.87], "H16–Al(s)": [1.92]}, "own_bonds_Å": {"Al1–N6": 2.1, "C2–N6": 1.49, "N6–C7": 1.49, "N6–C11": 1.48, "Al1–H15": 1.73}, "bader_charge_e": -0.87, "bader_charges_e": {"Al1": 0.87, "C2": 0.28, "N6": -1.13, "C7": 0.28, "C11": 0.28}, "work_function_eV": {"clean": 4.3, "with_it": 3.1}, "d_band_centre_of_the_bonded_atoms_when_clean_eV": 1.23, "largest_move_of_a_slab_atom_Å": 0.27, "wavenumbers_cm-1": "86i 55 60 64 122 140 188 226 248 287 295 313 330 413 413 489 515 664 794 868 975 980 1031 1078 1080 1208 1220 1227 1276 1330 1384 1388 1421 1422 1429 1431 1447 1451 1458 2914 2921 2925 2988 2996 3008 3015 3037 3043", "structure_Å": "Al1 0.00 0.00 1.24; C2 -1.11 -1.43 3.60; H3 -0.13 -1.92 3.61; H4 -1.55 -1.42 4.61; H5 -1.77 -1.98 2.92; N6 -0.96 -0.03 3.11; C7 -0.07 0.72 4.04; H8 0.92 0.25 4.05; H9 -0.50 0.71 5.06; H10 0.03 1.75 3.69; C11 -2.29 0.61 3.07; H12 -2.95 0.07 2.38; H13 -2.74 0.61 4.08; H14 -2.19 1.65 2.73; H15 0.99 -1.33 1.72; H16 -1.80 0.36 0.25; Ti(s) -0.79 -0.05 -1.27; Al(s) 1.97 -0.04 -1.17; Al(s) 0.70 2.31 0.17; Al(s) 0.68 -2.25 0.06; Al(s) -2.07 2.24 -0.08"}}, "run_times": ["a search for a fragment's poses with the learned potential PET-MAD (100 atoms): 807 s on 16 vCPUs (AMD EPYC).", "a search for a step's saddles with the learned potential PET-MAD (100 atoms): 699 s on 16 vCPUs (AMD EPYC).", "rev-vdW-DF2 search for a saddle and its ends in our DFT code, with the learned potential PET-MAD choosing the steps, 2 runs (100 atoms): 257 to 736 s each on 16 vCPUs (AMD EPYC).", "rev-vdW-DF2 relaxation of a slab in our DFT code (84 atoms): 22 s on 16 vCPUs (AMD EPYC).", "rev-vdW-DF2 single point on a slab in our DFT code, with a search for lower electronic states, 3 runs (84 to 100 atoms): 15 to 268 s each on 16 vCPUs (AMD EPYC).", "r²SCAN+rVV10 single point on a slab in our DFT code, with a search for lower electronic states, 2 runs (84 to 100 atoms): 85 to 134 s each on 16 vCPUs (AMD EPYC).", "optB88-vdW single point on a slab in our DFT code, with a search for lower electronic states, 2 runs (84 to 100 atoms): 29 to 41 s each on 16 vCPUs (AMD EPYC).", "RPBE single point on a slab in our DFT code, with a search for lower electronic states, 2 runs (84 to 100 atoms): 21 to 43 s each on 16 vCPUs (AMD EPYC).", "searches for saddles and their ends with a learned potential, and not DFT (100 atoms): 37 s on one shared H100.", "rev-vdW-DF2 force constants of an adsorbate by finite differences in our DFT code, 3 runs (100 atoms): 345 to 492 s each on 16 vCPUs (AMD EPYC)."]}